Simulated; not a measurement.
{"formula": "V3Zn4", "space_group": "P6_3/m", "property": "magnetic ordering temperature, exchange couplings and magnons", "method": {"name": "r²SCAN linear response, with a classical Monte Carlo", "program": "The DFT code and UppASD 6.0.2"}, "notes": ["The spins are turned slightly, with all the electrons free to relax, and the energy is mapped on E = −Σ J e·e over pairs of unit vectors, so a positive J favours parallel spins.", "The model leaves out anisotropy, which can hold a collinear order against a small gain.", "The Curie–Weiss temperature is much rougher than an ordering temperature, and can have the wrong sign where couplings compete.", "A coupling's neighbours are the number of such pairs that an atom of its first site has, on average.", "The remaining notes are on the crystal's structure and ground state.", "r²SCAN's large moments on V made several metals' volumes over 5% too large in our tests."], "caution": "Some of these results are doubtful; see the notes after them.", "structure": {"cell": {"a": 7.161, "c": 4.406}, "sites": [["V", "6h", 0.4744, 0.1038, 0.25], ["Zn", "2c", "1/3", "2/3", 0.25], ["Zn", "6h", 0.0502, 0.81, 0.25]], "relaxed_in": "r²SCAN", "starting_structure": "a calculated one from the Open Quantum Materials Database"}, "values": {"neel_temperature_K": null, "mean_field_temperature_K": null, "curie_weiss_temperature_K": -1410, "model_keeps_the_order": false, "magnon_bandwidth_meV": null, "mean_spins_with_what_they_induce_μB": {"V": 1.55}, "chief_couplings": [{"pair": "V–V", "distance_Å": 2.65, "neighbours": 1.33, "spins": "opposed", "J_meV": -93.9}, {"pair": "V–V", "distance_Å": 2.65, "neighbours": 0.667, "spins": "parallel", "J_meV": -68.8}, {"pair": "V–V", "distance_Å": 2.78, "neighbours": 0.667, "spins": "opposed", "J_meV": -52.0}, {"pair": "V–V", "distance_Å": 2.78, "neighbours": 0.667, "spins": "opposed", "J_meV": -27.8}, {"pair": "V–V", "distance_Å": 2.78, "neighbours": 0.667, "spins": "opposed", "J_meV": -6.5}, {"pair": "V–V", "distance_Å": 3.8, "neighbours": 4, "spins": "33% opposed", "J_meV": -18.3}, {"pair": "V–V", "distance_Å": 4.41, "neighbours": 0.667, "spins": "parallel", "J_meV": 18.3}, {"pair": "V–V", "distance_Å": 4.41, "neighbours": 0.667, "spins": "parallel", "J_meV": 9.7}, {"pair": "V–V", "distance_Å": 4.41, "neighbours": 0.667, "spins": "parallel", "J_meV": 2.2}, {"pair": "V–V", "distance_Å": 5.14, "neighbours": 2.67, "spins": "half opposed", "J_meV": -8.3}, {"pair": "V–V", "distance_Å": 5.14, "neighbours": 1.33, "spins": "opposed", "J_meV": -2.7}, {"pair": "V–V", "distance_Å": 5.36, "neighbours": 1.33, "spins": "half opposed", "J_meV": -11.2}, {"pair": "V–V", "distance_Å": 5.36, "neighbours": 0.667, "spins": "opposed", "J_meV": -5.9}]}, "ground_state": {"method": "r²SCAN", "program": "dft", "energy_above_hull_meV_per_atom": null, "magnetic_order": "antiferromagnetic"}, "notes_on_the_results": {"notes": ["The state that began with all its spins parallel has moments of quite other sizes, and lies 44 meV per spin above this order in r²SCAN, which is far less than in the model. So its spins don't follow the model, and none of these values can be relied on.", "In this calculation it is a metal.", "All of one atom's couplings add up to: V +168 meV. In such a sum each counts as positive where it favours this order. The model fades them out between 12 and 24 Å, and each sum is of the faded ones, though the chief couplings are given whole. Pairs that the crystal's symmetry relates have different couplings in this order, which no Heisenberg model on a rigid lattice would give. One cause may be that the order strains the cell, so that the pairs' lengths differ from those listed by up to 0.08 Å. The couplings are therefore averaged, and then add up to: V +143 meV. In the model, parallel spins lie 256 meV per spin above this order, with the structure held.", "Cooled in UppASD, the model ends in a spiral or canted state, 19 meV per spin below this order. That gain is 21.0% of the cooled state's energy. In that state the V–V pairs at 2.65 Å that are parallel in this order have a mean cosine of −0.49, and the V–V pairs at 3.80 Å that are parallel in this order have a mean cosine of −0.24. That is for the averaged couplings. With those that were calculated, a small turn lowers this order's energy markedly, so a canted state or another order may lie lower.", "In a classical Monte Carlo (UppASD) the cooled state orders at 291 K, against 705 K in mean field. Since that state isn't the collinear order that was calculated, neither of its temperatures is given as a value. Couplings from small turns may not hold so far from the calculated order, so they suggest only that turning some spins would lower it.", "The response is on a k-mesh of 480 points, with a smearing of 0.1 eV.", "A metal's distant couplings converge slowly. In our test on 142 metals of up to 16 atoms, by the force theorem, a k-mesh 1.5 times as fine, with the couplings faded out by 36 Å, changed the mean-field temperature by a median 1%. It changed those stiffnesses and magnon speeds that we would give as values by a median 3%, and one in ten by over 14%, and it reversed the order's stability against small turns in 9 of the metals.", "The remaining notes are on the crystal's structure and ground state.", "The energy above the hull isn't given, since it didn't pass our checks.", "Only some starts reach its moments, and DFT often gives such a metal moments that the real one lacks, so this one's may not be real.", "A non-collinear magnetic order, of which none was calculated, is likely to be lower.", "In its magnetic order, a distortion strains the crystal by up to 0.8% and shifts atoms by up to 0.05 Å, which is averaged out in the structure that is given."]}, "run_times": {"this_property": ["r²SCAN single point (14 atoms, 80 k-points, spin-polarised, light settings): 62 s on 4 vCPUs (Intel Xeon).", "r²SCAN single point with exchange couplings (14 atoms, 480 k-points, spin-polarised): 40 min on 16 vCPUs (Intel Xeon).", "UppASD, classical Heisenberg Monte Carlo temperature scan with the model's ground state (6 spins and 5,322 couplings per cell, supercells of some thousands of spins): 10 min on 4 vCPUs (Intel Xeon).", "Together these used 11 vCPU-hours."]}}